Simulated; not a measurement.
{"formula": "Ti2IrSe6", "space_group": "C2/m", "property": "orbital make-up of the electronic states", "method": {"name": "r²SCAN+rVV10, with Löwdin's projections of the states", "program": "our DFT code", "known_error": "In our tests on 61 crystals, our DFT code and VASP agreed within 0.05 eV on a centre and 1 point on a share nine times in ten, but another choice of orbitals often changes a share by 10 to 60% of itself, and typically moves a centre by 0.1 eV, or by 0.3 for an early metal's d and 0.7 for a metal's p."}, "notes": ["Our DFT code projects the states on free atoms' orbitals, made orthogonal by Löwdin's method, and our own script averages over energy, so counts and shares are approximate.", "A shell's centre is the mean energy of the middle 80% of its filled states, over all its element's atoms, and its marks are the means around their 10% and 90% points. Its count includes its share of the bonds, so a formally empty shell has one too.", "Energies are from the Fermi level, and states are counted down to −12 eV, or −17 for Ti 3d and Se 4p. A shell may have gaps between its marks, so its centre is a mean and needn't be a level. Weight in a distant band can pull a mark far out, and the centre too.", "Densities of states are of both spins, and are converged to about 5%, except beside narrow peaks and in dips. Those at the Fermi level are averaged over about 0.1 eV, so beside a steep edge they take in its tail.", "The rest of the states lies in shells that aren't named, such as most elements' outer s, or in no orbital, as between the atoms. Most metals' empty p shells aren't projected on, so their neighbours' counts and shares take in part of that weight.", "These states are calculated without spin–orbit coupling, which would split Ir 5d and Se 4p."], "values": {"filled_shells": {"Ti 3d": {"electrons_per_atom": 2.7, "centre_eV": -2.74, "lower_mark_eV": null, "upper_mark_eV": -1.0}, "Ir 5d": {"electrons_per_atom": 7.6, "centre_eV": -3.2, "lower_mark_eV": -5.3, "upper_mark_eV": -0.9}, "Se 4p": {"electrons_per_atom": 4.4, "centre_eV": -3.08, "lower_mark_eV": -5.3, "upper_mark_eV": -1.0}}, "states_at_the_fermi_level_per_eV_per_atom": 0.23, "mean_states_per_eV_per_atom_in_ranges_from_the_fermi_level": {"−1.5 to 0 eV": 0.58, "−0.3 to 0 eV": 0.18, "0 to 0.3 eV": 0.28, "0 to 1.5 eV": 0.43}, "shares_at_the_fermi_level_percent": {"Se 4p": 71, "Ti 3d": 14, "Ir 5d": 13, "the rest": 2}, "states_at_the_fermi_level_per_eV_per_atom_of_its_element": {"Ti 3d": 0.14, "Ir 5d": 0.27, "Se 4p": 0.25}}, "structure": {"cell": {"a": 15.949, "b": 3.555, "c": 7.394, "beta": 111.23}, "sites": [["Ti", "4i", 0.344, 0, 0.6884], ["Ir", "2a", 0, 0, 0], ["Se", "4i", 0.1683, 0, 0.0805], ["Se", "4i", 0.1666, 0, 0.5681], ["Se", "4i", 0.4933, 0, 0.2346]], "relaxed_in": "r²SCAN+rVV10", "starting_structure": "a calculated one from the Alexandria database"}, "ground_state": {"method": "r²SCAN+rVV10", "program": "our DFT code", "energy_above_hull_meV_per_atom": 36, "magnetic_order": "none"}, "notes_on_the_results": {"notes": ["Part of Ti 3d lies far down, among the s bands, which pull its lower mark down to −7.3 eV, so that isn't given as a value.", "Within 1.5 eV of the Fermi level the density of states, per eV and atom and averaged over about 0.1 eV, is highest (1.54) at +1.40 eV. Within 1.5 eV of the Fermi level it is lowest (0.12) at +0.45 eV."]}, "run_times": {"this_property": ["Our DFT code, r²SCAN+rVV10 single point with density of states (9 atoms, 500 k-points, 3,610-point k-mesh for the density of states): 74 s on 16 vCPUs (AMD EPYC)."]}}